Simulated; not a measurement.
{"formula": "Sr2Si", "space_group": "Pnma", "property": "point defect", "of": {"defect": "Li on Sr's site", "site": ["Sr", "4c", 0.1506, 0.25, 0.5785]}, "method": {"name": "r²SCAN supercell at one k-point, searched from several starting structures in PBEsol, corrected for its size, and set against HSE06's band edges", "program": "VASP 6.6.1, with our DFT code for the band edges and the permittivity, and pydefect 0.10.1 for the correction", "known_error": "Twenty-four acceptors' levels were 0.26 eV from measured ones on average, and mostly too deep; formation energies were 0.5 eV off for Schottky and Frenkel pairs, nearly all in halides, and a like calculation of neutral oxygen vacancies was 0.8 eV off."}, "notes": ["Charges from +1 to −1 were calculated, in a supercell of 48 atoms whose images lie 12.6 Å apart. There, at one mean-value k-point, away from Γ, VASP relaxed eleven defect structures with PBEsol, and then, with r²SCAN, the best at each charge that the defect held. A relaxation stops, often at its first step in the second functional, once it is predicted to gain under 4 meV more in the first or 8 meV in the second, and that gain is counted. One that runs out of steps may have up to 50 meV left. The size correction (after Kumagai and Oba) uses a static permittivity of 22 to 26 by axis. Of two sites it is on the one that is lowest at a charge of −1, by 0.22 eV in PBEsol. Its other charges were started only there, and on another site its levels may differ.", "Aligned by the mean electrostatic potential, HSE06's valence-band top lies 0.21 eV below r²SCAN's, and its conduction-band bottom 0.01 eV below r²SCAN's, whose gap is 0.62 eV with the supercell's settings. Unless it is said below, a deep level stays put while those edges move, so its depth changes by that edge's shift.", "Only the nearest neighbours are listed, so longer bonds may be left out."], "caution": "Some of these results are doubtful; see the notes after them.", "values": {"host_band_gap_eV": 0.82, "stable_charges": [0, -1], "transition_levels": [{"charges": "0/-1", "above_valence_band_eV": 0.01, "below_conduction_band_eV": 0.81, "kind": "shallow acceptor"}], "formation_energy_with_fermi_level_at_valence_band_top_eV": {"0": 1.05, "-1": 1.06}, "formation_energy_with_fermi_level_in_mid_gap_eV": 0.65, "growth_for_these_energies": {"favours_the_defect": "most", "chemical_potentials_from_elements_at_0_K_eV": {"Li": -0.17, "Sr": -0.3}, "in_equilibrium_with": ["solid LiSr₃Si₃ (structure by analogy)", "solid Li₂SrSi (structure by analogy)"]}}, "structure": {"cell": {"a": 8.132, "b": 5.142, "c": 9.58}, "sites": [["Sr", "4c", 0.0187, 0.25, 0.1739], ["Sr", "4c", 0.1506, 0.25, 0.5785], ["Si", "4c", 0.2532, 0.25, 0.8985]], "relaxed_in": "r²SCAN", "starting_structure": "a measured one from the Crystallography Open Database"}, "ground_state": {"method": "r²SCAN", "program": "our DFT code", "energy_above_hull_meV_per_atom": 0, "magnetic_order": "none"}, "notes_on_the_results": {"notes": ["The level (0/−1) is shallow: no deeper state of its hole was found by a search that began in PBEsol, and a hydrogen-like model with a calculated band mass of 0.5 free-electron masses binds it by roughly 0.011 eV.", "At a charge of −1, it has 4 Si at 3.04 to 3.27 Å and 7 Sr at 3.54 to 3.75 Å, where Sr had 4 Si at 3.18 to 3.24 Å and 7 Sr at 3.76 to 3.86 Å.", "With the Fermi level at the valence-band top, the formation energy is 2.29 eV at a charge of +1. By these runs that charge is never stable, and in a larger cell the defect may not keep it.", "The remaining notes are on the crystal's structure and ground state.", "At its size, the gap in r²SCAN is typically 20 to 40% too narrow, by our tests, and can be under half the real one."]}, "run_times": {"this_property": ["Our DFT code, r²SCAN single point (12 atoms, 24 k-points): 4 s on 4 vCPUs (Intel Xeon 6975P-C).", "Our DFT code, HSE06 single point with band energies (12 atoms, 54 k-points, bands at 3 k-points): 86 s on 32 vCPUs (AMD EPYC).", "Our DFT code, r²SCAN single point with band energies (12 atoms, 54 k-points, bands at 4 k-points): 6 s on 4 vCPUs (AMD EPYC 9R45).", "Our DFT code, r²SCAN DFPT Γ-point phonons, permittivity and Born charges with their ground state (12 atoms, 108 k-points, further k-points of its own for the field's response): 5.6 min on 4 vCPUs (Intel Xeon 6975P-C).", "pydefect, finite-size charge corrections, 10 runs: 2 to 3 s each on 4 vCPUs (AMD EPYC), summing to 22 s.", "Its runs, timed or not, include those on the perfect crystal, and any on an element, but not those behind its hull of competing phases."]}}